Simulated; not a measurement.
{"material": "amorphous SiO₂/largely crystalline HfO₂ with an oxide layer of 50% Ra and 50% Zr, at 10.9×10¹⁴ cations/cm²", "family": "thinner and thicker dipole layers between amorphous silica and largely crystalline hafnia", "design": {"dopant": "Ra", "codopant": "Zr", "share": 50, "cations": 12}, "added_cations_1e14_per_cm2": {"Ra": 5.44, "Zr": 5.44}, "method": "Learned potentials made this structure. NEP89 quenched the two films, and PET-MAD relaxed them, and then, with every mass set to 25 u, melted the middle of the stack at 5000 K, held it at 3200 K for 4.5 ps, cooled it to 1400 K in 9 ps and then to 100 K, and relaxed it. r²SCAN at 500 eV (PAW, Γ point, dipole correction) then relaxed it for up to 12 steps, towards 0.12 eV/Å. Atoms tagged 0 stayed where the potentials put them, and those tagged 2 moved as one body. The undoped stacks' and crystalline oxides' values were calculated beforehand in the DFT code, with the same PAW files. A threshold shift is the vacuum step of a blank, which is the same stack with a layer of HfO₂, less this stack's. The blank's layer has as many cations as this one. What HSE06 adds to the blank is taken from a blank with eight. No cell was tested for whether bonds still join the silica to the hafnia.", "check_against_measurements": "At this dose the method failed its check. With La, Al and Y, mean shifts from the blank were 0.37 V off, where predicting no shift gives 0.29, though the three came out in the measured order. From the stack with no layer, which wasn't the check's zero, they were 0.20 V off. The measured values were interpolated or scaled from other doses, and the other elements and quantities are unchecked at this one. No measured shift was compared for Ra. No measured shift was compared for Zr.", "limits": "There is no silicon channel, gate metal or fixed charge, and the layer was put at the interface by hand. The potentials have no explicit long-range electrostatics. PET-MAD's energies favour large dipoles more than r²SCAN's do, so it probably exaggerates differences between layers. The slab's free faces can set its gap. The melt's height is fixed by an assumed volume for each oxide, which the added thickness mostly repeats.", "note": "This is one small glass. Its step scatters from glass to glass by 0.6 to 1.2 V, depending on the layer, so only the mean of many is a prediction. A state's shares are as the DFT code divides it among the atoms, and another division would give other shares.", "zero_of_the_shifts": "The blank only adds HfO₂ to HfO₂, which should shift nothing, yet its vacuum step lies 0.41 ± 0.05 V from that of the stack with no layer, for an unknown cause. So the zero of these shifts is unsure by about that much, and those from the blank were mostly more negative than the measured ones.", "threshold_shift_of_all_cells_V": {"mean": -0.946, "standard_error": 0.072, "cells": 127, "mean_from_the_stack_with_no_layer": -0.534}, "r2SCAN": {"vacuum_step_hafnia_less_silica_eV": -0.314, "slab_gap_eV": 3.802, "highest_filled_state_shares": {"O": 0.88, "Si": 0.0, "Hf": 0.04, "Zr": 0.01, "Ra": 0.07}, "lowest_empty_state_shares": {"O": 0.58, "Si": 0.05, "Hf": 0.03, "Zr": 0.14, "Ra": 0.19}, "threshold_shift_V": -1.095, "largest_force_left_eV_per_angstrom": 0.837, "dopants": {"Ra": {"effective_coordination_number": 6.28, "oxygen_bond_angstrom": 2.857, "share_of_its_oxygens_on_Si": 0.22, "share_of_its_oxygens_on_Hf": 0.56}, "Zr": {"effective_coordination_number": 5.0, "oxygen_bond_angstrom": 2.084, "share_of_its_oxygens_on_Si": 0.36, "share_of_its_oxygens_on_Hf": 0.36}}, "Si_O_Si_bridges": 44, "oxygens_on_one_Si": 8, "O_O_bonds": 0}, "structure_from_the_learned_potentials": {"cell_angstrom": [10.5, 10.5, 31.0], "elements": "O O Si O O O O O O O Si O O O Si Si O O Si Si O O Si Si O O Si O Si Si O Si Si Si Si Si O Si Si O Si O Si O O O O O Si O O O O O O Si O O O O O O O Si O O Si O O O O O Hf O O Hf O O O O O Hf Hf Hf O Hf O O O O Hf O O O Hf O O Hf Hf O O O O O O O Hf O O O Hf Hf Hf O O O O O O O O Hf O O O Hf Hf Hf O Hf O Hf O O Hf O O O O Hf Hf Hf O O O Zr O O O O Zr O Ra O Ra Ra O Ra Zr O Zr O O O O O Zr Ra O O O Zr Ra O", "tags": "010111010010110100001001011111000111000000000101000011110111110111111000211212212211112222212211112211211212211121122121221121121222211211221221111111111111111111111111111111", "positions_angstrom": [[8.918, 8.432, 8.23], [3.057, 8.099, 14.153], [9.775, 1.052, 6.996], [7.501, 9.797, 9.903], [7.721, 7.241, 10.327], [5.442, 0.409, 10.984], [4.837, 8.443, 7.828], [8.789, 6.269, 12.501], [6.283, 1.078, 8.444], [0.777, 1.049, 6.409], [2.321, 9.37, 13.511], [5.702, 6.305, 5.4], [0.817, 0.322, 10.821], [3.374, 5.954, 11.705], [7.134, 6.383, 6.272], [10.46, 9.797, 11.718], [3.78, 4.45, 5.145], [2.109, 9.531, 5.284], [1.842, 8.138, 6.126], [5.511, 2.351, 7.798], [8.062, 1.562, 17.82], [2.535, 3.349, 7.098], [4.111, 5.93, 5.795], [8.6, 3.231, 10.241], [6.579, 3.515, 7.575], [9.766, 8.733, 10.735], [0.444, 1.457, 9.772], [0.676, 7.321, 16.326], [7.485, 7.054, 11.927], [8.49, 8.545, 9.752], [4.159, 5.885, 7.419], [8.142, 3.76, 7.298], [2.794, 3.078, 8.668], [1.337, 3.636, 13.507], [2.226, 4.961, 11.087], [10.336, 5.826, 12.549], [8.94, 2.442, 6.697], [2.239, 0.499, 5.982], [9.228, 8.556, 6.639], [8.087, 7.658, 5.87], [5.133, 6.892, 8.262], [8.111, 5.044, 6.272], [3.501, 2.99, 5.834], [4.367, 2.756, 8.867], [4.866, 2.257, 6.324], [10.13, 2.625, 10.58], [2.849, 6.98, 5.476], [4.902, 6.512, 9.772], [3.508, 9.333, 8.157], [3.264, 0.193, 7.263], [6.653, 6.576, 7.814], [2.259, 8.384, 7.694], [4.683, 8.331, 11.578], [0.758, 5.695, 11.202], [2.223, 3.701, 12.136], [4.232, 9.815, 11.161], [0.204, 7.961, 6.182], [2.477, 4.399, 9.603], [7.664, 1.886, 10.321], [6.079, 6.221, 12.121], [3.329, 10.249, 12.471], [9.392, 0.162, 12.591], [8.663, 4.085, 8.808], [6.698, 0.661, 9.94], [3.464, 9.724, 9.732], [8.279, 3.774, 11.716], [4.745, 6.74, 11.342], [1.848, 1.911, 9.186], [0.889, 2.085, 13.685], [9.102, 10.183, 6.387], [2.8, 1.732, 5.051], [9.939, 0.973, 8.616], [10.378, 8.081, 25.522], [1.015, 9.007, 12.632], [6.946, 5.202, 20.173], [6.878, 2.833, 25.524], [3.546, 5.051, 20.219], [1.631, 4.127, 25.896], [3.378, 1.358, 24.135], [5.261, 0.082, 22.237], [10.376, 9.333, 23.938], [3.378, 2.832, 25.522], [5.28, 1.139, 20.186], [8.859, 0.058, 18.975], [8.688, 0.177, 22.359], [9.575, 8.611, 16.724], [8.628, 1.688, 25.949], [3.378, 6.609, 24.137], [6.879, 6.608, 24.136], [8.626, 9.376, 25.896], [8.628, 5.496, 24.424], [8.926, 2.963, 21.923], [10.379, 6.611, 24.133], [1.627, 1.686, 25.947], [3.152, 3.943, 21.786], [7.056, 10.415, 20.11], [6.704, 2.67, 20.37], [8.577, 6.651, 20.115], [3.378, 8.082, 25.524], [5.128, 1.686, 25.948], [0.038, 10.277, 17.579], [1.444, 0.098, 22.292], [10.378, 1.359, 24.136], [4.497, 7.014, 18.904], [10.287, 9.916, 20.38], [5.129, 6.936, 25.948], [3.472, 9.352, 21.814], [6.877, 9.332, 23.94], [10.377, 4.083, 23.942], [3.879, 10.022, 19.987], [6.896, 9.166, 21.727], [10.2, 1.345, 21.673], [6.879, 8.081, 25.523], [1.674, 5.293, 22.365], [10.446, 6.695, 20.987], [5.124, 4.127, 25.897], [8.625, 4.128, 25.898], [4.813, 1.454, 18.33], [6.878, 1.359, 24.136], [3.88, 2.293, 20.997], [8.63, 6.936, 25.949], [5.128, 0.246, 24.423], [8.255, 7.992, 15.298], [9.592, 4.654, 19.77], [3.378, 4.082, 23.938], [5.22, 6.431, 20.585], [7.083, 3.993, 21.895], [1.627, 0.246, 24.421], [9.292, 7.175, 18.318], [5.128, 5.496, 24.424], [5.127, 9.376, 25.897], [8.627, 0.247, 24.423], [6.878, 4.081, 23.94], [6.807, 7.75, 20.141], [0.098, 8.636, 21.891], [1.626, 9.377, 25.894], [9.305, 2.541, 15.149], [8.617, 8.102, 21.759], [3.378, 9.331, 23.939], [10.378, 2.832, 25.524], [10.38, 4.604, 21.717], [1.627, 5.497, 24.424], [1.627, 6.936, 25.948], [8.5, 5.417, 22.287], [1.913, 10.349, 14.734], [2.136, 6.565, 15.138], [5.938, 2.989, 15.588], [6.466, 10.494, 15.418], [7.992, 9.325, 17.729], [7.354, 8.482, 12.646], [7.866, 9.693, 14.142], [10.32, 4.25, 13.169], [8.964, 5.434, 15.727], [0.556, 6.563, 13.736], [1.819, 6.889, 18.917], [5.47, 8.99, 17.614], [5.179, 4.937, 22.238], [4.056, 1.667, 14.513], [7.424, 1.821, 15.858], [1.892, 1.981, 16.546], [0.509, 1.103, 15.573], [7.64, 4.151, 17.496], [2.008, 8.123, 21.401], [7.501, 1.454, 13.672], [9.737, 1.812, 19.712], [9.41, 10.266, 15.308], [8.257, 3.26, 19.104], [4.856, 4.313, 17.658], [5.0, 7.986, 21.886], [3.337, 6.146, 16.562], [1.152, 2.947, 21.43], [9.11, 2.287, 12.975], [1.997, 1.223, 18.972], [2.083, 4.416, 14.679]]}, "structure_after_r2SCAN": {"cell_angstrom": [10.5, 10.5, 31.0], "elements": "O O Si O O O O O O O Si O O O Si Si O O Si Si O O Si Si O O Si O Si Si O Si Si Si Si Si O Si Si O Si O Si O O O O O Si O O O O O O Si O O O O O O O Si O O Si O O O O O Hf O O Hf O O O O O Hf Hf Hf O Hf O O O O Hf O O O Hf O O Hf Hf O O O O O O O Hf O O O Hf Hf Hf O O O O O O O O Hf O O O Hf Hf Hf O Hf O Hf O O Hf O O O O Hf Hf Hf O O O Zr O O O O Zr O Ra O Ra Ra O Ra Zr O Zr O O O O O Zr Ra O O O Zr Ra O", "tags": "010111010010110100001001011111000111000000000101000011110111110111111000211212212211112222212211112211211212211121122121221121121222211211221221111111111111111111111111111111", "positions_angstrom": [[8.918, 8.432, 8.23], [3.028, 8.138, 14.176], [9.775, 1.052, 6.996], [7.732, 10.002, 9.912], [7.636, 7.462, 10.331], [5.502, 0.394, 10.948], [4.837, 8.443, 7.828], [8.866, 6.304, 12.29], [6.283, 1.078, 8.444], [0.777, 1.049, 6.409], [2.434, 9.506, 13.575], [5.702, 6.305, 5.4], [0.88, 0.304, 10.76], [3.475, 5.957, 11.683], [7.134, 6.383, 6.272], [10.521, 9.851, 11.738], [3.78, 4.45, 5.145], [2.109, 9.531, 5.284], [1.842, 8.138, 6.126], [5.511, 2.351, 7.798], [8.521, 2.537, 17.893], [2.535, 3.349, 7.098], [4.111, 5.93, 5.795], [8.622, 3.278, 10.279], [6.579, 3.515, 7.575], [9.86, 8.721, 10.767], [0.452, 1.459, 9.767], [0.586, 7.638, 16.365], [7.54, 7.166, 11.927], [8.575, 8.653, 9.774], [4.159, 5.885, 7.419], [8.142, 3.76, 7.298], [2.794, 3.078, 8.668], [1.448, 3.74, 13.436], [2.306, 5.012, 11.046], [10.421, 5.934, 12.515], [8.94, 2.442, 6.697], [2.239, 0.499, 5.982], [9.228, 8.556, 6.639], [8.087, 7.658, 5.87], [5.133, 6.892, 8.262], [8.111, 5.044, 6.272], [3.501, 2.99, 5.834], [4.367, 2.756, 8.867], [4.866, 2.257, 6.324], [10.144, 2.628, 10.556], [2.849, 6.98, 5.476], [4.955, 6.506, 9.769], [3.508, 9.333, 8.157], [3.264, 0.193, 7.263], [6.653, 6.576, 7.814], [2.259, 8.384, 7.694], [4.764, 8.354, 11.55], [0.892, 5.838, 11.2], [2.282, 3.718, 12.027], [4.275, 9.834, 11.158], [0.204, 7.961, 6.182], [2.494, 4.442, 9.544], [7.559, 2.057, 10.283], [6.164, 6.278, 12.127], [3.437, 10.3, 12.474], [9.406, 0.262, 12.466], [8.663, 4.085, 8.808], [6.744, 0.736, 9.943], [3.488, 9.724, 9.728], [8.368, 3.793, 11.769], [4.824, 6.765, 11.34], [1.84, 1.923, 9.153], [1.019, 2.195, 13.639], [9.102, 10.183, 6.387], [2.8, 1.732, 5.051], [9.939, 0.973, 8.616], [10.798, 8.955, 25.631], [1.073, 9.19, 12.741], [7.33, 6.09, 20.362], [7.297, 3.707, 25.633], [3.927, 5.831, 20.336], [2.05, 5.001, 26.005], [3.797, 2.232, 24.244], [5.69, 0.954, 22.337], [10.796, 10.207, 24.047], [3.798, 3.706, 25.631], [5.707, 2.014, 20.288], [9.25, 0.888, 18.942], [9.115, 1.08, 22.474], [9.69, 9.08, 16.79], [9.048, 2.562, 26.058], [3.797, 7.483, 24.246], [7.299, 7.482, 24.245], [9.046, 10.25, 26.005], [9.048, 6.37, 24.532], [9.336, 3.849, 21.94], [10.798, 7.485, 24.242], [2.046, 2.56, 26.056], [3.544, 4.76, 21.909], [7.484, 11.248, 20.163], [7.098, 3.552, 20.451], [8.93, 7.553, 20.417], [3.798, 8.956, 25.632], [5.547, 2.56, 26.057], [0.316, 10.882, 17.52], [1.868, 0.954, 22.391], [10.797, 2.233, 24.245], [4.91, 7.677, 18.9], [10.651, 10.828, 20.468], [5.548, 7.81, 26.057], [3.818, 10.242, 21.896], [7.297, 10.206, 24.049], [10.797, 4.957, 24.051], [4.271, 10.917, 20.095], [7.246, 10.038, 21.821], [10.592, 2.216, 21.69], [7.299, 8.955, 25.632], [2.099, 6.141, 22.486], [10.834, 7.585, 21.216], [5.543, 5.001, 26.006], [9.044, 5.002, 26.007], [5.223, 2.31, 18.439], [7.298, 2.233, 24.245], [4.281, 3.109, 21.129], [9.05, 7.81, 26.058], [5.547, 1.12, 24.532], [8.195, 8.362, 15.649], [10.043, 5.614, 19.888], [3.797, 4.956, 24.047], [5.558, 7.253, 20.656], [7.466, 4.855, 21.997], [2.046, 1.12, 24.53], [9.614, 8.581, 18.829], [5.547, 6.37, 24.533], [5.547, 10.25, 26.006], [9.046, 1.121, 24.532], [7.297, 4.955, 24.049], [7.139, 8.615, 20.304], [0.509, 9.544, 21.971], [2.046, 10.251, 26.003], [9.541, 2.682, 15.183], [8.992, 9.01, 21.933], [3.798, 10.205, 24.048], [10.798, 3.706, 25.633], [10.797, 5.481, 21.833], [2.047, 6.371, 24.533], [2.046, 7.81, 26.057], [8.903, 6.278, 22.408], [2.223, 10.551, 14.778], [2.019, 6.712, 15.233], [6.523, 3.385, 15.739], [6.488, 10.758, 15.382], [8.213, 10.527, 17.454], [7.481, 8.481, 12.838], [7.949, 9.882, 14.236], [10.439, 4.361, 13.098], [8.518, 5.683, 15.26], [0.414, 6.721, 13.789], [2.054, 7.472, 19.002], [5.768, 9.813, 17.9], [5.572, 5.806, 22.365], [4.36, 2.045, 14.618], [7.745, 1.941, 16.013], [2.299, 2.269, 16.392], [0.82, 1.319, 15.645], [8.052, 5.29, 17.77], [2.392, 9.022, 21.401], [7.699, 1.584, 13.765], [10.169, 2.642, 19.726], [9.689, 10.413, 15.125], [8.684, 4.198, 19.194], [5.262, 4.989, 17.783], [5.311, 8.847, 21.952], [3.054, 6.199, 16.757], [1.558, 3.815, 21.503], [9.304, 2.347, 13.048], [2.42, 2.12, 19.026], [2.198, 4.635, 14.506]]}, "run_times": ["melt and quench of 2 cells with the learned potential PET-MAD, 64 runs (174 atoms): 2,303 to 6,166 s each on 4 vCPUs (AMD EPYC, Intel Xeon).", "r²SCAN relaxation, 127 runs (174 atoms): 258 to 2,136 s each on 16 vCPUs (AMD EPYC, Intel Xeon).", "HSE06 single point, 4 runs (174 atoms): 678 to 1,135 s each on 16 vCPUs (AMD EPYC)."]}